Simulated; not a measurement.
{"series": "recombinative desorption, as the crystal changes (reaction: H* + H* → H₂(g); face: (001)-2×1; cover of the other sites: H; strain: that of growth on Ge; at the two atoms of one dimer (Ge–H and Ge–H))", "what_changes": "the crystal", "about": "These values are gathered from the members' own records, and the series may have further members that aren't given here. A pair of members is compared in the methods that have both. The methods disagree on it if two put it in opposite orders, each by more than any stated margin, and it's otherwise too close to tell if one is within that margin. Signs are counted likewise. A percentage is null where the mean size is within the margin. Agreement between methods doesn't show that they're right.", "quantities": [{"quantity": "the barrier from the lowest earlier minimum on the surface to the saddle, in eV", "methods_and_checks": [{"for": ["Ge"], "about": "Plane-wave PAW DFT on slabs in the DFT code, with no zero-point terms. A learned potential proposed the structures, r²SCAN+rVV10 converged them, and any other method is a single point on those. This sort of step missed our check against measurements. Against 6 measured barriers to the desorption of H₂ from Si, Ge and diamond, and of HCl and HBr from Ge, with zero-point terms added and the lowest of our mechanisms for each, r²SCAN+rVV10 was off by 0.33 eV on average (15% of their mean size), and too high in 4. On the same structures the error was 0.34 eV (15%) in HSE06-D3(BJ), 0.43 eV (19%) in rev-vdW-DF2, 0.49 eV (21%) in RPBE. Of 8 differences over 0.3 eV between those cases, r²SCAN+rVV10 had the right sign in 8, and was off by 0.63 eV (39%) on average. Most of the references rest on desorption peaks with an assumed prefactor, and are uncertain by about 15%. The largest misses, on diamond, are each for one mechanism. RPBE has no dispersion term, so can put a state that dispersion binds, as it does a large adsorbed molecule, far too high. The methods' agreement is therefore also counted without it. A value “on a cluster” is a hybrid's on the slab, corrected to the named method on a cluster that is cut from it, and so isn't independent of that hybrid's."}, {"for": ["Ge₀.₈₇₅Sn₀.₁₂₅"], "about": "Plane-wave PAW DFT on slabs in the DFT code, with no zero-point terms. A learned potential proposed the structures, r²SCAN+rVV10 converged them, and any other method is a single point on those. This sort of step missed our check against measurements. Against 6 measured barriers to the desorption of H₂ from Si, Ge and diamond, and of HCl and HBr from Ge, with zero-point terms added and the lowest of our mechanisms for each, r²SCAN+rVV10 was off by 0.33 eV on average (15% of their mean size), and too high in 4. On the same structures the error was 0.34 eV (15%) in HSE06-D3(BJ), 0.43 eV (19%) in rev-vdW-DF2, 0.49 eV (21%) in RPBE. Of 8 differences over 0.3 eV between those cases, r²SCAN+rVV10 had the right sign in 8, and was off by 0.63 eV (39%) on average. Most of the references rest on desorption peaks with an assumed prefactor, and are uncertain by about 15%. The largest misses, on diamond, are each for one mechanism. RPBE has no dispersion term, so can put a state that dispersion binds, as it does a large adsorbed molecule, far too high. The methods' agreement is therefore also counted without it."}], "members": [{"member": "Ge", "r²SCAN+rVV10": 2.14, "HSE06-D3(BJ)": 2.2, "rev-vdW-DF2": 1.83, "RPBE": 1.91, "ωB97M-V on a cluster": 2.53}, {"member": "Ge₀.₈₇₅Sn₀.₁₂₅", "r²SCAN+rVV10": 2.07, "HSE06-D3(BJ)": 2.11, "rev-vdW-DF2": 1.79, "RPBE": 1.85}], "agreement": {"margin": 0.03, "all methods but RPBE and ωB97M-V on a cluster": {"on_each_member's_sign": {"agree": 2, "disagree": 0}, "on_each_pair's_order": {"agree": 1, "disagree": 0}}, "all methods": {"on_each_member's_sign": {"agree": 2, "disagree": 0}, "on_each_pair's_order": {"agree": 1, "disagree": 0}}, "HSE06-D3(BJ) against r²SCAN+rVV10": {"on_each_member's_sign": {"agree": 2, "disagree": 0}, "on_each_pair's_order": {"agree": 1, "disagree": 0}, "mean_difference": 0.05, "mean_absolute_difference_as_percent_of_the_mean_size": 2.4, "mean_absolute_difference_in_changes_between_members_as_percent_of_their_mean_size": 28.6}, "rev-vdW-DF2 against r²SCAN+rVV10": {"on_each_member's_sign": {"agree": 2, "disagree": 0}, "on_each_pair's_order": {"agree": 1, "disagree": 0}, "mean_difference": -0.295, "mean_absolute_difference_as_percent_of_the_mean_size": 14.0, "mean_absolute_difference_in_changes_between_members_as_percent_of_their_mean_size": 42.9}, "RPBE against r²SCAN+rVV10": {"on_each_member's_sign": {"agree": 2, "disagree": 0}, "on_each_pair's_order": {"agree": 1, "disagree": 0}, "mean_difference": -0.225, "mean_absolute_difference_as_percent_of_the_mean_size": 10.7, "mean_absolute_difference_in_changes_between_members_as_percent_of_their_mean_size": 14.3}}}, {"quantity": "the largest rise on the whole way from the reactants to the products, any desorption included, in eV", "methods_and_checks": [{"for": ["Ge"], "about": "Plane-wave PAW DFT on slabs in the DFT code, with no zero-point terms. A learned potential proposed the structures, r²SCAN+rVV10 converged them, and any other method is a single point on those. This sort of step missed our check against measurements. Against 6 measured barriers to the desorption of H₂ from Si, Ge and diamond, and of HCl and HBr from Ge, with zero-point terms added and the lowest of our mechanisms for each, r²SCAN+rVV10 was off by 0.33 eV on average (15% of their mean size), and too high in 4. On the same structures the error was 0.34 eV (15%) in HSE06-D3(BJ), 0.43 eV (19%) in rev-vdW-DF2, 0.49 eV (21%) in RPBE. Of 8 differences over 0.3 eV between those cases, r²SCAN+rVV10 had the right sign in 8, and was off by 0.63 eV (39%) on average. Most of the references rest on desorption peaks with an assumed prefactor, and are uncertain by about 15%. The largest misses, on diamond, are each for one mechanism. RPBE has no dispersion term, so can put a state that dispersion binds, as it does a large adsorbed molecule, far too high. The methods' agreement is therefore also counted without it. A value “on a cluster” is a hybrid's on the slab, corrected to the named method on a cluster that is cut from it, and so isn't independent of that hybrid's."}, {"for": ["Ge₀.₈₇₅Sn₀.₁₂₅"], "about": "Plane-wave PAW DFT on slabs in the DFT code, with no zero-point terms. A learned potential proposed the structures, r²SCAN+rVV10 converged them, and any other method is a single point on those. This sort of step missed our check against measurements. Against 6 measured barriers to the desorption of H₂ from Si, Ge and diamond, and of HCl and HBr from Ge, with zero-point terms added and the lowest of our mechanisms for each, r²SCAN+rVV10 was off by 0.33 eV on average (15% of their mean size), and too high in 4. On the same structures the error was 0.34 eV (15%) in HSE06-D3(BJ), 0.43 eV (19%) in rev-vdW-DF2, 0.49 eV (21%) in RPBE. Of 8 differences over 0.3 eV between those cases, r²SCAN+rVV10 had the right sign in 8, and was off by 0.63 eV (39%) on average. Most of the references rest on desorption peaks with an assumed prefactor, and are uncertain by about 15%. The largest misses, on diamond, are each for one mechanism. RPBE has no dispersion term, so can put a state that dispersion binds, as it does a large adsorbed molecule, far too high. The methods' agreement is therefore also counted without it."}], "members": [{"member": "Ge", "r²SCAN+rVV10": 2.14, "HSE06-D3(BJ)": 2.2, "rev-vdW-DF2": 1.83, "RPBE": 1.91, "ωB97M-V on a cluster": 2.53}, {"member": "Ge₀.₈₇₅Sn₀.₁₂₅", "r²SCAN+rVV10": 2.07, "HSE06-D3(BJ)": 2.11, "rev-vdW-DF2": 1.79, "RPBE": 1.85}], "agreement": {"margin": 0.03, "all methods but RPBE and ωB97M-V on a cluster": {"on_each_member's_sign": {"agree": 2, "disagree": 0}, "on_each_pair's_order": {"agree": 1, "disagree": 0}}, "all methods": {"on_each_member's_sign": {"agree": 2, "disagree": 0}, "on_each_pair's_order": {"agree": 1, "disagree": 0}}, "HSE06-D3(BJ) against r²SCAN+rVV10": {"on_each_member's_sign": {"agree": 2, "disagree": 0}, "on_each_pair's_order": {"agree": 1, "disagree": 0}, "mean_difference": 0.05, "mean_absolute_difference_as_percent_of_the_mean_size": 2.4, "mean_absolute_difference_in_changes_between_members_as_percent_of_their_mean_size": 28.6}, "rev-vdW-DF2 against r²SCAN+rVV10": {"on_each_member's_sign": {"agree": 2, "disagree": 0}, "on_each_pair's_order": {"agree": 1, "disagree": 0}, "mean_difference": -0.295, "mean_absolute_difference_as_percent_of_the_mean_size": 14.0, "mean_absolute_difference_in_changes_between_members_as_percent_of_their_mean_size": 42.9}, "RPBE against r²SCAN+rVV10": {"on_each_member's_sign": {"agree": 2, "disagree": 0}, "on_each_pair's_order": {"agree": 1, "disagree": 0}, "mean_difference": -0.225, "mean_absolute_difference_as_percent_of_the_mean_size": 10.7, "mean_absolute_difference_in_changes_between_members_as_percent_of_their_mean_size": 14.3}}}, {"quantity": "the reaction energy, in eV", "methods_and_checks": [{"for": ["Ge"], "about": "Plane-wave PAW DFT on slabs in the DFT code, with no zero-point terms. A learned potential proposed the structures, r²SCAN+rVV10 converged them, and any other method is a single point on those. This sort of step missed our check against measurements. Against 6 measured barriers to the desorption of H₂ from Si, Ge and diamond, and of HCl and HBr from Ge, with zero-point terms added and the lowest of our mechanisms for each, r²SCAN+rVV10 was off by 0.33 eV on average (15% of their mean size), and too high in 4. On the same structures the error was 0.34 eV (15%) in HSE06-D3(BJ), 0.43 eV (19%) in rev-vdW-DF2, 0.49 eV (21%) in RPBE. Of 8 differences over 0.3 eV between those cases, r²SCAN+rVV10 had the right sign in 8, and was off by 0.63 eV (39%) on average. Most of the references rest on desorption peaks with an assumed prefactor, and are uncertain by about 15%. The largest misses, on diamond, are each for one mechanism. RPBE has no dispersion term, so can put a state that dispersion binds, as it does a large adsorbed molecule, far too high. The methods' agreement is therefore also counted without it. A value “on a cluster” is a hybrid's on the slab, corrected to the named method on a cluster that is cut from it, and so isn't independent of that hybrid's."}, {"for": ["Ge₀.₈₇₅Sn₀.₁₂₅"], "about": "Plane-wave PAW DFT on slabs in the DFT code, with no zero-point terms. A learned potential proposed the structures, r²SCAN+rVV10 converged them, and any other method is a single point on those. This sort of step missed our check against measurements. Against 6 measured barriers to the desorption of H₂ from Si, Ge and diamond, and of HCl and HBr from Ge, with zero-point terms added and the lowest of our mechanisms for each, r²SCAN+rVV10 was off by 0.33 eV on average (15% of their mean size), and too high in 4. On the same structures the error was 0.34 eV (15%) in HSE06-D3(BJ), 0.43 eV (19%) in rev-vdW-DF2, 0.49 eV (21%) in RPBE. Of 8 differences over 0.3 eV between those cases, r²SCAN+rVV10 had the right sign in 8, and was off by 0.63 eV (39%) on average. Most of the references rest on desorption peaks with an assumed prefactor, and are uncertain by about 15%. The largest misses, on diamond, are each for one mechanism. RPBE has no dispersion term, so can put a state that dispersion binds, as it does a large adsorbed molecule, far too high. The methods' agreement is therefore also counted without it."}], "members": [{"member": "Ge", "r²SCAN+rVV10": 1.41, "HSE06-D3(BJ)": 1.4, "rev-vdW-DF2": 0.97, "RPBE": 0.86, "ωB97M-V on a cluster": 1.51}, {"member": "Ge₀.₈₇₅Sn₀.₁₂₅", "r²SCAN+rVV10": 1.28, "HSE06-D3(BJ)": 1.29, "rev-vdW-DF2": 0.83, "RPBE": 0.7}], "agreement": {"margin": 0.03, "all methods but RPBE and ωB97M-V on a cluster": {"on_each_member's_sign": {"agree": 2, "disagree": 0}, "on_each_pair's_order": {"agree": 1, "disagree": 0}}, "all methods": {"on_each_member's_sign": {"agree": 2, "disagree": 0}, "on_each_pair's_order": {"agree": 1, "disagree": 0}}, "HSE06-D3(BJ) against r²SCAN+rVV10": {"on_each_member's_sign": {"agree": 2, "disagree": 0}, "on_each_pair's_order": {"agree": 1, "disagree": 0}, "mean_difference": 0.0, "mean_absolute_difference_as_percent_of_the_mean_size": 0.7, "mean_absolute_difference_in_changes_between_members_as_percent_of_their_mean_size": 15.4}, "rev-vdW-DF2 against r²SCAN+rVV10": {"on_each_member's_sign": {"agree": 2, "disagree": 0}, "on_each_pair's_order": {"agree": 1, "disagree": 0}, "mean_difference": -0.445, "mean_absolute_difference_as_percent_of_the_mean_size": 33.1, "mean_absolute_difference_in_changes_between_members_as_percent_of_their_mean_size": 7.7}, "RPBE against r²SCAN+rVV10": {"on_each_member's_sign": {"agree": 2, "disagree": 0}, "on_each_pair's_order": {"agree": 1, "disagree": 0}, "mean_difference": -0.565, "mean_absolute_difference_as_percent_of_the_mean_size": 42.0, "mean_absolute_difference_in_changes_between_members_as_percent_of_their_mean_size": 23.1}}}]}